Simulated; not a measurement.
{"formula": "Ba3Hf2MoO9", "space_group": "C2/m", "property": "lattice thermal conductivity", "of": {"temperature_K": 600}, "method": {"name": "the phonons' Boltzmann equation with three-phonon, four-phonon and isotope scattering but none by spins, and wave-like tunnelling between branches, on forces from r²SCAN+U", "program": "The DFT code, phono3py 4.13 and FourPhonon 1.3, with our own scripts for the force constants", "known_error": "Our test against measurement left out runs that failed such a check."}, "notes": ["The crystal is taken as perfectly ordered, and any mixing of its elements on one kind of site, as in a solid solution, would usually lower the conductivity, and greatly if their masses differ widely.", "The forces are those of the antiferromagnetic state that was calculated, at 0 K. Heat that the spins carry is left out, and so is their scattering of phonons. That scattering would lower the lattice's part, above all where the spins are disordered. In our test at 300 K, MnF₂, MnO and MnTe, and NiO and Fe₂O₃ with a U, came out at 0.7 to 1.4 times their measured conductivities, but Cr₂O₃ at 3.4 times.", "An element's sites are numbered in the order in which the structure lists them.", "Wavevectors q are in the reciprocal axes of the conventional cell.", "The values leave out spin–orbit coupling.", "The remaining notes are on the crystal's structure and ground state.", "The gap in r²SCAN+U may be too narrow, but a U on Mo or W can also open a gap in a crystal that is really a metal.", "r²SCAN+U can choose the wrong magnetic order, or give one to a crystal that really has none.", "With a U, an order of the d orbitals can distort a crystal far more than it really does."], "caution": "Some of these results are doubtful; see the notes after them.", "values": {"conductivity_W_per_m_K": null}, "structure": {"cell": {"a": 10.204, "b": 5.84, "c": 7.188, "beta": 90.74}, "sites": [["Ba", "2a", 0, 0, 0], ["Ba", "4i", 0.3327, 0, 0.664], ["Hf", "4i", 0.333, 0, 0.1683], ["Mo", "2c", 0, 0, 0.5], ["O", "2b", 0, 0.5, 0], ["O", "4e", 0.25, 0.25, 0], ["O", "4i", 0.1698, 0, 0.3343], ["O", "8j", 0.0798, 0.2457, 0.6643]], "relaxed_in": "r²SCAN+U (U = 2.7 eV on Mo)", "starting_structure": "a calculated one from the Alexandria database"}, "ground_state": {"method": "r²SCAN+U", "program": "dft", "energy_above_hull_meV_per_atom": 5, "magnetic_order": "antiferromagnetic"}, "notes_on_the_results": {"notes": ["Those differ slightly, which adds to the error of any difference between the runs, and can by itself fail a check.", "The conductivity isn't settled, since the fitted force constants miss the harmonic forces by 5.1%, where the limit is 5%. That is a failure of the fit, which in a magnet or a metal can come of the electrons changing their state as the atoms move.", "The fitted force constants miss the cubic forces by 35.9%, where the limit is 25%. That is a failure of the fit, which in a magnet or a metal can come of the electrons changing their state as the atoms move. The solution itself came to 3.31 W/(m K), as a mean over directions. That and the figures below may be far off, and count as no values. The force constants were fitted to the forces in 48 randomly displaced supercells, with Born charges found by perturbation theory with PBEsol+U, on the crystal as relaxed in that, with a U of 4.38 eV on Mo.", "By direction, the solution came to 3.06 W/(m K) along a, 3.44 along b and 3.41 along c, and its principal values are 2.92, 3.44 and 3.57. The lowest lies 28° from a.", "The heat capacity is 2.75 MJ/(m³ K). In displacements as large as classical thermal motion's, the cubic forces are 22% of the harmonic ones. The strongest bonds set that figure, which says little of a loosely held atom. Over all the modes, most of which carry little heat, the phonons' widths are on average 4.0% of their frequencies. Four-phonon collisions make 10% of the scattering of those that carry the heat.", "Half of the heat is carried by phonons below 77 cm⁻¹, and nine tenths below 271, in a spectrum that reaches 813. Half is carried by free paths of over 7.2 nm, in modes that hold 1.7% of the heat capacity. Half is carried by phonons that are faster than 2.6 km/s, and half by those that live longer than 3.6 ps. These medians follow whichever modes still carry the heat, so more scattering can raise them.", "By frequency, in steps of 50 cm⁻¹ from zero, the shares of the heat are 24, 34, 17, 9, 4, 5 and 3%, with 4% above 350. By branch, counted from the lowest at each wavevector, the first 6 carry 16, 15, 23, 2, 2 and 1%, and the other 39 together 42%.", "These are the 8 modes with the largest shares of the heat on this mesh of 490 wavevectors, each with its number of equivalent wavevectors, its frequency, speed and lifetime, and their joint share: branch 3 at q = (0, 0, 1/7), ×2, 40 cm⁻¹, 5.9 km/s, 20 ps, 3.6%; branch 3 at q = (1/5, 0, 0), ×2, 38 cm⁻¹, 5.8 km/s, 17 ps, 2.8%; branch 3 at q = (0, 1/7, 0), ×2, 51 cm⁻¹, 5.9 km/s, 12 ps, 2.8%; branch 3 at q = (1/5, 1/7, 0), ×4, 63 cm⁻¹, 5.5 km/s, 8.5 ps, 2.6%; branch 3 at q = (0, 1/7, 1/7), ×4, 63 cm⁻¹, 5.4 km/s, 6.8 ps, 2.0%; branch 3 at q = (1/5, 1/7, −1/7), ×4, 71 cm⁻¹, 5.2 km/s, 7.4 ps, 1.7%; branch 3 at q = (1/5, 0, 1/7), ×2, 58 cm⁻¹, 5.8 km/s, 11 ps, 1.6%; branch 1 at q = (0, 1/7, 0), ×2, 24 cm⁻¹, 3.0 km/s, 21 ps, 1.2%. The modes nearest Γ also stand for the longer waves that the mesh misses, so their shares, and those of the lowest frequencies, depend on the mesh.", "It would be 9% higher without four-phonon scattering, the same with one isotope of each element, and the same by relaxation times, which treat every collision as resisting the flow. Tunnelling between modes gives 21% of it, or 0.68 W/(m K), which is left out of the shares of the heat above. Our own correction for the longest sound waves, which phono3py's mesh samples poorly, gives 10% of the conductivity. In grains of 100 nm, whose walls scatter every phonon, it is 2.85 W/(m K), or 86% as much. That includes 0.68 W/(m K) of tunnelling, which was calculated again with the walls' scattering added to the modes' widths. Of the heat in those grains, tunnelling aside, half is carried below 98 cm⁻¹ and nine tenths below 287, and the lowest three branches carry 45%. With tunnelling, the conductivity within such a grain is 2.65 W/(m K) along a, 2.99 along b and 2.89 along c. Tunnelling isn't calculated again for the mean values without four-phonon scattering and with one isotope of each element, but is held at 0.68 W/(m K).", "By the fitted force constants, the lowest optical mode at Γ is 96 cm⁻¹, moving the atoms mostly along c, with 92% of its kinetic energy on Ba (75% on Ba1 and 17% on Ba2); and the lowest mode of the waves that double the cell, at q = (0, 0, 1/2), is 66 cm⁻¹, moving the atoms mostly along b, with 61% of its kinetic energy on Ba (37% on Ba1 and 24% on Ba2) and 33% on Hf. A mode can be low because its atoms are heavy, so these shares needn't show which atom is held most loosely.", "A separate calculation of its harmonic spectrum, by frozen waves, found no imaginary mode at its own wavevectors.", "The remaining notes are on the crystal's structure and ground state.", "The crystal's relaxation began in space group P-3m1 with 15 atoms in the primitive cell, and didn't keep that symmetry."]}, "run_times": {"this_property": ["Drawing of randomly displaced supercells: 2 s on 4 vCPUs (AMD EPYC).", "r²SCAN+U single point, 51 runs (spin-polarised): from 61 s (90 atoms, 4 k-points) to 25 min (150 atoms, 9 k-points) on 16 vCPUs, summing to 3.6 h.", "r²SCAN+U single point (150 atoms, 4 k-points, spin-polarised): 24 min on 16 vCPUs (AMD EPYC).", "PBEsol+U single point, 2 runs (30 atoms, 24 k-points, spin-polarised): 32 to 35 s each on 4 vCPUs (AMD EPYC).", "PBEsol+U single point (30 atoms, 108 k-points, spin-polarised): 41 s on 16 vCPUs (AMD EPYC).", "PBEsol+U search for the lowest filling of the orbitals (30 atoms, 9 k-points, spin-polarised, light settings): 1.9 min on 4 vCPUs (AMD EPYC).", "PBEsol+U relaxation (30 atoms, 24 k-points, spin-polarised, 7 steps): 22 s on 16 vCPUs (AMD EPYC).", "PBEsol+U single point with band energies, 2 runs (30 atoms, 108 k-points, spin-polarised): 43 s (bands at 21 k-points) and 60 s (bands at 74 k-points) on 16 vCPUs (AMD EPYC).", "PBEsol+U DFPT permittivity and Born charges with their ground state (30 atoms, 60 k-points, further k-points of its own for the field's response, spin-polarised): 8.4 min on 16 vCPUs (AMD EPYC).", "phono3py and FourPhonon, phonon Boltzmann transport with three-phonon scattering and randomly sampled four-phonon processes, after a fit of force constants to given forces (15 atoms, 490 three-phonon q-points): 5.3 min on 16 vCPUs (AMD EPYC).", "Together these used 68 vCPU-hours."]}}